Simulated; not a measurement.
{"reaction": "[Ge(OH)₄] + C₂H₆O₂ ⇌ [Ge(C₂H₅O₂)(OH)₃] + H₂O", "what": "Exchange of hydroxide, oxide or water for C₂H₆O₂, to give Ge(IV) with 1 × ethylene glycol, at a net charge of 0", "ligand": {"name": "ethylene glycol", "as_a_neutral_molecule": "C₂H₆O₂", "SMILES_without_its_movable_protons,_and_with_its_donors_numbered": "[O-:1]CC[O-:2]"}, "about": "An equilibrium in water at 25 °C and infinite dilution, of the sort that decides what wet etches, cleans and polishes dissolve and keep in solution. A complex here has one central atom, and is given in its lowest form found, with whatever number of bound waters that has. Ions and ligands are crossed to fill series, so many of these species would really precipitate, polymerise or react further, or form too slowly to be seen, and none of that is considered.", "series": ["Exchange of hydroxide, oxide or water for C₂H₆O₂, to give M(IV) with 1 × ethylene glycol, at a net charge of 0", "Exchange of hydroxide, oxide or water for L, with a charge of 0, to give Ge(IV) with 1 × L, at a net charge of 0", "Exchange of hydroxide, oxide or water for C₂H₆O₂, to give Ge(IV) with n × ethylene glycol, at a net charge of 0", "Exchange of hydroxide, oxide or water for C₂H₆O₂, to give Ge(IV) with 1 × ethylene glycol, at a net charge of q"], "method": {"solvent": "There are two models of the water, both inside a continuum. The fuller one gives each solute 12 explicit outer waters, beyond any that are bound to its centre. The other has no outer waters. The continuum has no hydrogen bonds, and hydrates small or highly charged ions too weakly, so without outer waters a reaction that neutralises charge is often too favourable by many powers of ten.", "structures": "The learned potential OrbMol-v2, with a cheap continuum and corrections from DFT, searched the number of bound waters, the donors, the protons' places, the shape and the conformation. The lowest forms were then relaxed in B3LYP-D4 by PySCF, in C-PCM water with SMD's radii, with def2-SVP on H to F, def2-TZVP on heavier atoms (less the main groups' f functions), and diffuse functions on N, chalcogens and halogens. They were ranked by their free energy in ωB97M-V, the main method, less 8 kJ/mol for each bound water, which is our estimate of its gain from outer waters. The lowest was given outer waters, as were any close second and any likely form with one or two more bound waters, which may last only among outer ones. The lowest of those was then taken, by that method and the potential's vibrations, or by DFT's own where those were in doubt. It's used in every method. The model with no outer waters uses the form from which that cluster was begun, which needn't be its own lowest. Except under its clusters, a species is described below as it is with no outer waters.", "outer_waters": "The learned potential searched about 250 arrangements of the outer waters on that form, and B3LYP-D4 relaxed the whole of the likeliest cluster in which the solute keeps its protons and ligands. Its vibrations are from one-sided differences of DFT's forces, less the potential's estimate of their anharmonic error. A solute X has the chemical potential of X(H₂O)₁₂, less that of (H₂O)₁₂ at a twelfth of the liquid's concentration. One minimum so stands for the liquid's many arrangements. Bound waters may come off as it relaxes, which leaves more than 12 outer ones, and those further ones are subtracted at water's own chemical potential. The solute's conformation isn't searched again among the waters, so it may keep an inner hydrogen bond that they would really open. A free ligand, or an ion with only water's ligands, usually has the mean of two or three independent searches. Any CCSD(T) value with outer waters is ωB97M-V's, plus what CCSD(T) changes in the reaction without them, in which each proton is for this counted as H₃O⁺ less H₂O. There is none if a species has another form among the waters.", "free_energies": "All methods share the terms for nuclear motion: a rigid rotor with B3LYP-D4's unscaled harmonic vibrations, from differences of its forces, with Grimme's free-rotor entropy for modes under about 100 cm⁻¹. Small imaginary wavenumbers, which waters' nearly free turns often give, count as real. The terms include the spin's multiplicity and the symmetry number, which for a complex and its clusters is that of its donors on the nearest ideal polyhedron, halved if it's chiral and its ligand isn't. A linear complex has the whole molecule's, if that is larger. Other forms, conformers and orbital degeneracy aren't counted. Solutes are at 1 mol/L, and water is the pure liquid.", "energies": "Final energies are single points by PySCF, in the def2-TZVPD basis with density fitting, in SMD's continuum of water at 25 °C, with SMD18's radii for Br and I and at least 2 Å for each metal. Elements past Kr have def2's scalar-relativistic core potentials, and there is no other relativity, no spin–orbit coupling and no counterpoise correction. The second continuum is C-PCM, with 1.2 times the van der Waals radii (1.32 Å for H, and at least 2.4 Å for metals) and no surface tensions. The values in a vacuum are on the same structures. There most ions with two or more negative charges don't bind their last electrons, which only the basis holds in. CCSD(T) is a composite estimate of its basis limit in a vacuum, with ωB97M-V's solvation energy added: Hartree–Fock in quadruple zeta, MP2's correlation extrapolated from triple and quadruple zeta (both by PySCF), and Psi4's DLPNO-CCSD(T) less its local MP2 in triple zeta, with its normal cut-offs, but for a tight one on pairs and looser ones on triples. The bases are jun-cc-pV(n+d)Z for H, B to F and Al to Cl, cc-pwCVnZ for the d block, and aug-cc-pwCVnZ less its highest diffuse shell for the heavier p block, with core potentials from Cu on. The d block's outer cores and the heavier p block's d shells are correlated, and other cores are frozen. On 14 small reactions of ours, the local approximation was 0.014 eV (0.6% of their mean size) from canonical CCSD(T) on average, and at most 0.04 eV (3%), and bound every complex a little too weakly.", "water": "With outer waters, a water molecule's chemical potential is the step from (H₂O)₁₂ to (H₂O)₁₃, by the means of about 16 searches of each. Without them, it's that of one molecule in the continuum, at 55.34 mol/L.", "properties": "Charges, spins and Wiberg's bond orders are of ωB97M-V's orbitals in SMD, in intrinsic atomic orbitals that are built on the free atoms' Hartree–Fock orbitals. The frontier levels are that calculation's too, where the lowest empty one is often a diffuse state, and the dipole is about the centre of mass.", "tests": "Of 464 species that were searched again with twice the starts, 13 came out over 14 kJ/mol lower with outer waters, which is 2.5 powers of ten in a constant, and 13 as much higher. The largest fall was 25 kJ/mol. Of 925 searches of outer waters on ions that had several, 1 ended over 25 kJ/mol above their middle one, or the lower of two. Such a stray is left out, but wouldn't be noticed in a complex with a ligand, which nearly always has only one. In 189 reactions with no outer waters, ωB97M-V/def2-QZVPPD was 2.9 kJ/mol from the main method on average (4.2% of their free energies' mean size). In 189 reactions with no outer waters, ωB97M-V by Psi4 was 0.9 kJ/mol from the main method on average (1.3% of their free energies' mean size).", "runs": "The runs below include those on rival forms, whose warnings needn't apply to the forms that are used."}, "results": [{"model": "with 12 outer waters", "equation": "[Ge(OH)₄] + C₂H₆O₂ ⇌ [Ge(C₂H₅O₂)(OH)₃] + H₂O", "known_error": "We found too few measured constants of this sort to check it. As a rough guide, this is the check of our binding constants. Against 553 binding constants that were measured, or follow from measured constants, ωB97M-V's values with 12 outer waters were 2.5 powers of ten off on average (50% of their mean size), with a mean error of +1.8.", "scatter": "Independent searches of one solute's outer waters scatter by about 6 kJ/mol, which here is a standard deviation of about 1.3 in the value.", "log₁₀ K of exchange": {"ωB97M-V": -0.3, "PBE0-D3(BJ)": -0.1, "r²SCAN-D4": -0.1, "CCSD(T)": -0.5}, "agreement": "The 4 methods agree in sign, and span 0.4. They share the structures and the model of the water, whose errors aren't in that spread."}, {"model": "with no outer waters", "equation": "[Ge(OH)₄] + C₂H₆O₂ ⇌ [Ge(C₂H₅O₂)(OH)₃] + H₂O", "known_error": "We found too few measured constants of this sort to check it. As a rough guide, this is the check of our binding constants. Against 553 binding constants that were measured, or follow from measured constants, ωB97M-V's values with no outer waters were 9.3 powers of ten off on average (185% of their mean size), with a mean error of +9.3.", "log₁₀ K of exchange": {"ωB97M-V": -1.6, "PBE0-D3(BJ)": -2.3, "r²SCAN-D4": -1.7, "LC-ωPBE-D3(BJ)": -1.9, "CCSD(T)": -1.8}, "agreement": "The 5 methods agree in sign, and span 0.7, or 44% of ωB97M-V's value. They share the structures and the model of the water, whose errors aren't in that spread.", "in_another_continuum": {"ωB97M-V in C-PCM": -0.6}}], "free_energy's_parts_kJ_per_mol": {"ωB97M-V energy in a vacuum": -7.1, "ωB97M-V SMD solvation": -3.3, "B3LYP-D4 nuclear motion, with spin and symmetry": 19.7, "total with no outer waters": 9.3, "ωB97M-V change to the model with outer waters": -7.3, "total with 12 outer waters": 2.0}, "species": [{"species": "[Ge(OH)₄]", "spin": "singlet", "coordination_number": 4, "shape": "tetrahedral", "bonds_to_the_centre": [{"donor": "OH", "B3LYP-D4_lengths_Å": [1.774, 1.774, 1.774, 1.774], "ωB97M-V_bond_orders": [0.78, 0.78, 0.78, 0.78]}], "ωB97M-V_charges_e": {"Ge": 1.8, "OH, on average": -0.45}, "most_positive_proton": {"on": "O", "ωB97M-V_charge_e": 0.421, "B3LYP-D4_bond_length_Å": 0.971}, "ωB97M-V_levels_eV": {"highest filled": -11.522, "lowest empty": 0.445}, "ωB97M-V_dipole_D": 0.01, "ωB97M-V_SMD_solvation_energy_kJ_per_mol": -80.2, "CCSD_T1_diagnostic": 0.0129, "B3LYP-D4_zero_point_energy_kJ_per_mol": 140.5, "B3LYP-D4_symmetric_stretch_of_the_bonds_to_the_centre_cm⁻¹": 674, "symmetry_number": 12, "searched": {"relaxations by the learned potential": 264, "constitutions ranked by DFT": 5, "forms that DFT began to relax": 7}, "its_clusters_with_outer_waters": [{"hydrogen_bonds_given_to_the_outer_waters": 4, "hydrogen_bonds_taken_from_them": 3, "ωB97M-V_charge_on_them_e": 0.18, "B3LYP-D4_bonds_to_the_centre_Å": {"OH": [1.765, 1.769, 1.777, 1.778]}, "ωB97M-V_chemical_potential_less_that_with_no_outer_waters_kJ_per_mol": 5.1}, {"hydrogen_bonds_given_to_the_outer_waters": 4, "hydrogen_bonds_taken_from_them": 5, "ωB97M-V_charge_on_them_e": 0.08, "B3LYP-D4_bonds_to_the_centre_Å": {"OH": [1.765, 1.768, 1.78, 1.783]}, "ωB97M-V_chemical_potential_less_that_with_no_outer_waters_kJ_per_mol": 11.3}, {"hydrogen_bonds_given_to_the_outer_waters": 4, "hydrogen_bonds_taken_from_them": 5, "ωB97M-V_charge_on_them_e": 0.08, "B3LYP-D4_bonds_to_the_centre_Å": {"OH": [1.767, 1.77, 1.775, 1.782]}, "ωB97M-V_chemical_potential_less_that_with_no_outer_waters_kJ_per_mol": 9.2}]}, {"species": "C₂H₆O₂", "spin": "singlet", "the_ligands'_movable_protons_are_on": {"alcohol O": 2}, "most_positive_proton": {"on": "O", "ωB97M-V_charge_e": 0.4, "B3LYP-D4_bond_length_Å": 0.97}, "ωB97M-V_most_negative_donor's_charge_e": -0.66, "ωB97M-V_levels_eV": {"highest filled": -10.149, "lowest empty": 1.141}, "ωB97M-V_dipole_D": 3.26, "ωB97M-V_SMD_solvation_energy_kJ_per_mol": -40.4, "CCSD_T1_diagnostic": 0.0103, "B3LYP-D4_zero_point_energy_kJ_per_mol": 222.2, "symmetry_number": 1, "searched": {"relaxations by the learned potential": 132, "constitutions ranked by DFT": 1, "forms that DFT began to relax": 4}, "its_clusters_with_outer_waters": [{"hydrogen_bonds_given_to_the_outer_waters": 2, "hydrogen_bonds_taken_from_them": 3, "ωB97M-V_charge_on_them_e": -0.06, "ωB97M-V_chemical_potential_less_that_with_no_outer_waters_kJ_per_mol": 10.6}, {"hydrogen_bonds_given_to_the_outer_waters": 2, "hydrogen_bonds_taken_from_them": 3, "ωB97M-V_charge_on_them_e": -0.03, "ωB97M-V_chemical_potential_less_that_with_no_outer_waters_kJ_per_mol": 19.2}, {"hydrogen_bonds_given_to_the_outer_waters": 2, "hydrogen_bonds_taken_from_them": 3, "ωB97M-V_charge_on_them_e": -0.04, "ωB97M-V_chemical_potential_less_that_with_no_outer_waters_kJ_per_mol": 11.1}]}, {"species": "[Ge(C₂H₅O₂)(OH)₃]", "spin": "singlet", "coordination_number": 4, "shape": "tetrahedral", "bonds_to_the_centre": [{"donor": "alcohol O of C₂H₅O₂", "B3LYP-D4_lengths_Å": [1.785], "ωB97M-V_bond_orders": [0.73]}, {"donor": "OH", "B3LYP-D4_lengths_Å": [1.775, 1.777, 1.781], "ωB97M-V_bond_orders": [0.77, 0.77, 0.76]}], "ωB97M-V_charges_e": {"Ge": 1.76, "C₂H₅O₂": -0.38, "OH, on average": -0.46}, "the_ligands'_movable_protons_are_on": {"alcohol O": 1}, "most_positive_proton": {"on": "O", "ωB97M-V_charge_e": 0.417, "B3LYP-D4_bond_length_Å": 0.971}, "ωB97M-V_levels_eV": {"highest filled": -10.622, "lowest empty": 0.632}, "ωB97M-V_dipole_D": 8.39, "ωB97M-V_SMD_solvation_energy_kJ_per_mol": -93.1, "CCSD_T1_diagnostic": 0.0124, "B3LYP-D4_zero_point_energy_kJ_per_mol": 305.6, "symmetry_number": 3, "searched": {"relaxations by the learned potential": 176, "constitutions ranked by DFT": 12, "forms that DFT began to relax": 9}, "other_forms": [{"form": "[Ge(C₂H₄O₂)(OH)₂]", "spin": "singlet", "shape": "tetrahedral", "donors": {"alcohol O of C₂H₄O₂": 2, "OH": 2}, "free_energy_above_it_with_no_outer_waters_kJ_per_mol": {"ωB97M-V": 8.8, "PBE0-D3(BJ)": 6.1, "r²SCAN-D4": 10.1, "LC-ωPBE-D3(BJ)": 5.5}}], "B3LYP-D4_harmonic_wavenumbers_cm⁻¹": "81 96 104 130 174 210 228 237 241 284 292 338 380 386 545 598 676 696 698 890 900 908 946 962 1058 1076 1094 1204 1254 1296 1378 1433 1451 1465 3035 3036 3094 3116 3730 3787 3789 3795", "B3LYP-D4_atoms_Å": "Ge 0.000 0.000 0.000; O -0.035 0.996 2.583; C -0.728 -0.100 3.191; C -0.312 -1.354 2.452; O -0.644 -1.283 1.061; H -0.458 -0.192 4.257; H -1.816 0.052 3.108; H 0.773 -1.520 2.573; H -0.844 -2.221 2.870; O 1.682 0.441 0.383; O -1.114 1.362 -0.246; O 0.008 -0.672 -1.643; H 0.566 -1.463 -1.717; H 1.711 0.796 1.290; H -1.279 1.833 0.587; H -0.457 1.833 2.828", "forms_compared_with_outer_waters": {"about": "Each is from its own search, and as DFT left it. Their free energies are by ωB97M-V and the learned potential's vibrations, and are unsure by about 10 kJ/mol. ", "forms": [{"form": "[Ge(C₂H₅O₂)(OH)₃]", "spin": "singlet", "shape": "tetrahedral", "donors": {"alcohol O of C₂H₅O₂": 1, "OH": 3}, "the_ligands'_movable_protons_are_on": {"alcohol O": 1}, "free_energy_kJ_per_mol": 0}, {"form": "[Ge(C₂H₅O₂)(OH)₃(H₂O)]", "spin": "singlet", "shape": "trigonal bipyramidal", "donors": {"alcohol O of C₂H₅O₂": 1, "OH": 3, "H₂O": 1}, "the_ligands'_movable_protons_are_on": {"alcohol O": 1}, "free_energy_kJ_per_mol": 11}]}, "its_clusters_with_outer_waters": [{"hydrogen_bonds_given_to_the_outer_waters": 4, "hydrogen_bonds_taken_from_them": 5, "ωB97M-V_charge_on_them_e": 0.06, "B3LYP-D4_bonds_to_the_centre_Å": {"alcohol O of C₂H₅O₂": [1.787], "OH": [1.763, 1.766, 1.774]}, "ωB97M-V_chemical_potential_less_that_with_no_outer_waters_kJ_per_mol": 5.8}], "the_first_cluster's_B3LYP-D4_atoms_Å": "Ge 0.000 0.000 0.000; O -1.259 1.206 3.506; C -1.957 -0.028 3.358; C -1.302 -0.967 2.361; O -1.392 -0.450 1.027; H -1.973 -0.534 4.337; H -3.001 0.167 3.060; H -0.252 -1.141 2.640; H -1.828 -1.935 2.389; O 1.529 -0.246 0.848; O -0.226 1.673 -0.545; O -0.066 -0.928 -1.498; H -0.171 -1.912 -1.342; H 1.581 0.393 1.616; H 0.046 2.360 0.134; H -1.672 1.898 2.937; O -3.795 -0.173 -0.323; H -3.015 -0.349 0.249; H -3.477 -0.435 -1.219; O -2.588 -0.820 -2.732; H -1.666 -0.732 -2.406; H -2.703 -0.147 -3.449; O -0.527 -3.531 -1.138; H 0.146 -4.115 -1.518; H -1.327 -3.642 -1.712; O 0.534 5.356 -0.975; H -0.136 6.055 -1.007; H 0.262 4.707 -1.673; O 0.328 3.645 1.159; H -0.584 3.705 1.522; H 0.404 4.356 0.475; O -2.289 3.240 1.998; H -2.935 3.831 2.412; H -2.666 2.986 1.117; O -3.015 1.095 -4.638; H -2.288 1.175 -5.274; H -3.010 1.946 -4.135; O -2.950 3.350 -3.078; H -3.081 3.064 -2.137; H -3.527 4.116 -3.214; O 1.374 1.588 2.813; H 0.463 1.375 3.134; H 1.232 2.388 2.268; O -2.919 2.416 -0.529; H -3.376 1.539 -0.459; H -1.970 2.162 -0.607; O -2.800 -3.530 -2.670; H -2.699 -3.930 -3.546; H -2.792 -2.552 -2.826; O -0.155 3.371 -2.761; H -1.111 3.464 -2.968; H -0.132 2.658 -2.086"}], "run_times": ["a search by a learned potential (OrbMol-v2, with a cheap continuum), with single points by B3LYP-D4 in C-PCM water in PySCF, 3 runs (3 to 12 atoms): 18 to 79 s each on 8 vCPUs (AMD EPYC, Intel Xeon).", "relaxation of the likeliest forms by B3LYP-D4 in C-PCM water, in PySCF, 4 runs (3 to 12 atoms): 17 to 182 s each on 4 vCPUs (AMD EPYC).", "a search by a learned potential (OrbMol-v2, with a cheap continuum), with single points and forces by B3LYP-D4 in C-PCM water in PySCF, 2 runs (15 to 22 atoms): 105 to 279 s each on 8 vCPUs (AMD EPYC).", "vibrations by B3LYP-D4 in C-PCM water, in PySCF, 4 runs (3 to 13 atoms): 5 to 280 s each on 4 vCPUs (AMD EPYC).", "def2-TZVPD single points in PySCF, in four functionals in SMD water, and in ωB97M-V also in C-PCM and a vacuum, 12 runs (3 to 16 atoms): 11 to 418 s each on 4 vCPUs (AMD EPYC, Intel Xeon).", "a search for forms with more bound waters by a learned potential (OrbMol-v2, with a cheap continuum), with single points by B3LYP-D4 in C-PCM water in PySCF, 2 runs (15 to 22 atoms): 37 to 81 s each on 8 vCPUs (Intel Xeon).", "a search of outer waters by a learned potential (OrbMol-v2, with a cheap continuum), 8 runs (45 to 55 atoms): 451 to 978 s each on 32 vCPUs (AMD EPYC, Intel Xeon).", "relaxation with outer waters by B3LYP-D4 in C-PCM water, in PySCF, 8 runs (45 to 55 atoms): 384 to 1,064 s each on 16 vCPUs (AMD EPYC, Intel Xeon).", "vibrations with outer waters by B3LYP-D4 in C-PCM water, in PySCF, 8 runs (45 to 52 atoms): 1,143 to 2,184 s each on 32 vCPUs (AMD EPYC).", "def2-TZVPD single points in PySCF, in three functionals in SMD water, 7 runs (45 to 52 atoms): 429 to 1,460 s each on 16 vCPUs (AMD EPYC, Intel Xeon).", "relaxation of the likeliest forms by B3LYP-D4 in C-PCM water, in PySCF (19 atoms): 448 s on 8 vCPUs (AMD EPYC).", "vibrations by B3LYP-D4 in C-PCM water, in PySCF (16 atoms): 181 s on 16 vCPUs (AMD EPYC).", "def2-TZVPD single points in PySCF, in three functionals in SMD water (55 atoms): 900 s on 32 vCPUs (Intel Xeon)."]}